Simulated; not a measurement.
{"formula": "CuAl", "space_group": "Pnma", "property": "Raman spectrum", "method": {"name": "harmonic modes at Γ, from force constants by perturbation theory in r²SCAN", "program": "The DFT code, with our own scripts for the modes and their symmetries", "known_error": "In our tests on 8 metals, half of 23 measured Raman lines were met within 2.1%, but three were 13 to 15% off."}, "notes": ["The lines' areas aren't calculated.", "The k-points can move a metal's low modes far: in our tests a denser mesh raised one by half in one metal, and made a large imaginary one real in another."], "caution": "Some of these results are doubtful; see the notes after them.", "values": {"lines_allowed_by_symmetry": 12, "strongest_line_cm-1": null, "strongest_line_percent_of_area": null, "strongest_line_efficiency_1e-9_per_cm_per_sr": null, "total_efficiency_1e-9_per_cm_per_sr": null, "lines": [{"frequency_cm-1": 121, "symmetry": "Ag", "kinetic_energy_and_motion": "Cu 83%, Al 17%"}, {"frequency_cm-1": 131, "symmetry": "B2g", "kinetic_energy_and_motion": "Cu 91%"}, {"frequency_cm-1": 139, "symmetry": "B1g", "kinetic_energy_and_motion": "Cu 71%, Al 29%"}, {"frequency_cm-1": 168, "symmetry": "Ag", "kinetic_energy_and_motion": "Cu 78%, Al 22%"}, {"frequency_cm-1": 172, "symmetry": "B2g", "kinetic_energy_and_motion": "Cu 84%, Al 16%"}, {"frequency_cm-1": 200, "symmetry": "B3g", "kinetic_energy_and_motion": "Cu 97%"}, {"frequency_cm-1": 239, "symmetry": "Ag", "kinetic_energy_and_motion": "Al 62%, Cu 38%"}, {"frequency_cm-1": 283, "symmetry": "B2g", "kinetic_energy_and_motion": "Al 77%, Cu 23%"}, {"frequency_cm-1": 283, "symmetry": "B3g", "kinetic_energy_and_motion": "Al 97%"}, {"frequency_cm-1": 290, "symmetry": "Ag", "kinetic_energy_and_motion": "Al 100%"}, {"frequency_cm-1": 322, "symmetry": "B1g", "kinetic_energy_and_motion": "Al 71%, Cu 29%"}, {"frequency_cm-1": 354, "symmetry": "B2g", "kinetic_energy_and_motion": "Al 98%"}], "optical_modes_by_where_symmetry_allows_them": {"Raman": "4Ag + 2B1g + 4B2g + 2B3g", "infrared": "3B1u + B2u + 3B3u", "neither Raman nor infrared": "2Au"}}, "structure": {"cell": {"a": 5.146, "b": 4.07, "c": 5.08}, "sites": [["Cu", "4c", 0.0423, 0.25, 0.1472], ["Al", "4c", 0.1464, 0.25, 0.634]], "relaxed_in": "r²SCAN", "starting_structure": "a calculated one from the Alexandria database"}, "ground_state": {"method": "r²SCAN", "program": "dft", "energy_above_hull_meV_per_atom": 31, "magnetic_order": "none"}, "notes_on_the_results": {"notes": ["In r²SCAN the crystal has no gap, so any laser would be in resonance.", "A separate calculation of its harmonic spectrum, by frozen waves, found no imaginary mode at its own wavevectors.", "The remaining notes are on the crystal's structure and ground state.", "The crystal lies 31 meV per atom above another structure of this formula, a measured one (COD 9017528) in space group C2/m."]}, "run_times": {"this_property": ["r²SCAN DFPT Γ-point phonons with their ground state (8 atoms, 784 k-points): 7.6 min on 16 vCPUs (AMD EPYC)."]}}